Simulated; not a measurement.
{"formula": "MnP", "space_group": "Pnma", "property": "magnetic moments under pressure", "method": {"name": "r²SCAN, from cells of slightly less and more volume with the shape and atoms relaxed, at 0 K", "program": "dft", "known_error": "In our tests of r²SCAN on three strongly magnetic metals, the net moment's fall with pressure was within 12% of the measured one in two of them, but three times too small in YFe₂, and in 29 crystals whose d ln m/d ln V was 1 or more, another meta-GGA found no magnetic order in half, and typically differed by a factor of two in the rest."}, "notes": ["r²SCAN can give V, Cr or Mn moments that are too large, or that the real metal lacks, and may then make it far too soft. In one test, on ten metals in which a third or more of the atoms were of those elements and had at least 1 μB, three bulk moduli were 24 to 43% below the measured ones, and the rest within 18%.", "The remaining notes are on the crystal's structure and ground state.", "r²SCAN can give a metal moments that are too large, or that the real one lacks, and can choose the wrong order."], "caution": "The crystal's structure or ground state is in some doubt; see the notes after the results.", "values": {"log_moment_slope_with_log_volume": 2.06, "hydrostatic_bulk_modulus_GPa": 106}, "measured": ["Measured: bulk modulus 116 GPa (MnP-type orthorhombic, high-pressure diffraction)."], "structure": {"cell": {"a": 5.222, "b": 3.216, "c": 5.877}, "sites": [["Mn", "4c", 0.0037, 0.25, 0.1969], ["P", "4c", 0.1868, 0.25, 0.57]], "relaxed_in": "r²SCAN", "starting_structure": "a measured one from the Crystallography Open Database"}, "ground_state": {"method": "r²SCAN", "program": "dft", "energy_above_hull_meV_per_atom": 0, "magnetic_order": "antiferromagnetic"}, "notes_on_the_results": {"notes": ["With 2% less and more volume (steps of 0.02 in ln V), and the shape and atoms relaxed, in the same magnetic order, the pressure changes by +2.35 and −1.89 GPa, which is a bulk modulus of 106 GPa. Each 1% of volume changes a by 0.26%, b by 0.43% and c by 0.31%.", "The integral of the spin density's size, which is 1.25 μB per atom, changes by −4.03% when squeezed and by +4.23% when stretched, so d ln m/d ln V is 2.06.", "The remaining notes are on the crystal's structure and ground state.", "In its magnetic order, a distortion shifts atoms by up to 0.02 Å, which is averaged out in the structure that is given."]}, "run_times": {"this_property": ["r²SCAN relaxation in a fixed cell, 7 runs (16 atoms, 450 k-points, spin-polarised): from 26 s (4 steps) to 62 s (6 steps) on 16 vCPUs, summing to 4.5 min."]}}